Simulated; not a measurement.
{"material": "Co₃B on 4H-SiC(0001)", "family": "contacts to silicon carbide", "design": {"semiconductor": "4H-SiC", "face": "(0001)", "contact": "Co3B"}, "name": "Co₃B on 4H-SiC(0001)", "semiconductor": "4H-SiC", "semiconductor_face": "(0001)", "contact": "Co3B", "contact_structure": "relaxed from COD 1008999", "contact_space_group": "Pnma", "spin": "collinear, started from parallel moments", "terminating_element": null, "segregated_element": null, "method": "Periodic cells of alternating semiconductor and contact, each with two interfaces and its own orientation of the contact, which takes the strain. The learned potential PET-MAD chose each cell's endings and arrangement. Our DFT code then relaxed all but the semiconductor's middle in r²SCAN (PAW, 480 eV). A barrier joins r²SCAN's Fermi level to the bulk's HSE06 band edges through the electrostatic potential in that middle, with spin–orbit coupling in the valence edge. It is the named face's, and the interface energy is the mean of that face's and the opposite one's. The interface energy is against the bulk semiconductor and the strained contact, whose strain energy is r²SCAN's, at the chemical potentials given, which are in the middle of any range that is left free, and against the pure element for any added atoms. What any stress in that crystal adds to their difference is taken out. The comparison with measurements doesn't test that strain energy. The interface energy with no reservoir has each cell at the potentials that favour it least, of those that the two crystals allow. A relaxation has settled once its forces are under 0.12 eV/Å and the next step promises under 0.03 eV, or once they are under 0.35 eV/Å and two steps have gained under 0.03 eV.", "check_against_measurements": {"summary": "This method failed its comparison with measurements on such contacts. Against 8 published barriers of cleanly laid or reacted contacts on bare 6H-SiC, it was 0.39 eV off (root mean square), and 0.18 eV too high on average. Seven more, on oxygen-covered 3C-SiC, were 0.71 eV too low. Over all 15, the difference between two contacts was 0.51 eV off, which is worse than the 0.41 eV of predicting none, and had the right sign in only 12 of 23 pairs that differ by 0.2 eV or more. Most compounds, and interface energies, are unchecked. The calculated gaps are 0.11 to 0.14 eV under the measured ones in Hara's thesis (Kyoto University). So these values are this method's, and aren't known to be a real contact's.", "properties": {}}, "notes": ["on this polar face the barrier is rough, as the potential's slope in the semiconductor's middle is followed in a straight line to the face", "every interface is clean and at 0 K; the search lets the outer 3 to 4 Å of each crystal mix, which for a reactive metal can take up most or all of the contact, as that may be only 11 Å thick", "the search is short and can miss the lowest arrangement, and the barriers have no image lowering or band bending", "the k-mesh is shifted to leave out the zone's centre, so states at a band's very edge aren't sampled; a negative barrier means that the Fermi level lies in the band, and its size is rough", "VASP supplied the band edges' small steps from the k-mesh to the true extrema, and the spin–orbit shift", "the search could add or remove outer atoms, so the element that meets the contact needn't be the one that usually ends this face"], "electron_barrier_eV": 1.19, "hole_barrier_eV": 1.95, "hse06_band_gap_eV": 3.14, "interface_energy_J_per_m2": 1.74, "interface_energy_with_no_reservoir_J_per_m2": 2.18, "values_are": "means over the cells", "cells_without_a_result": 0, "barrier_standard_error_eV": 0.16, "barrier_standard_error_is": "from the 0.27 eV by which such a contact's cells usually scatter", "chemical_potentials_against_the_elements_eV": {"Si": -0.36, "C": -0.36, "Co": -0.09, "B": -0.26}, "cells": [{"contact_face": "(001)", "contact_strains_percent": [4.2, -6.4], "area_angstrom2": 32.8, "formula": "C36B13Co40Si41", "electron_barrier_eV": 1.32, "hole_barrier_eV": 1.81, "interface_energy_J_per_m2": 1.74, "rough_electron_barrier_at_the_opposite_face_eV": 1.25, "k_mesh": [6, 4, 1], "largest_force_eV_per_angstrom": 0.095, "relaxation_settled": true, "thickest_mixed_layer_angstrom": 0.1, "contact_atoms": 53, "contact_atoms_over_3.6_angstrom_from_the_semiconductors": 34, "structure_from_the_learned_potential": {"lattice_angstrom": [[0.0, 5.327, 0.0], [-6.152, 0.0, 0.0], [-1.134, -2.315, 39.197]], "species": ["Co", "Co", "Co", "B", "Co", "B", "Co", "Co", "Si", "Co", "Co", "Si", "Si", "Si", "Si", "C", "C", "C", "C", "Si", "Si", "Si", "Si", "C", "C", "C", "C", "Si", "Si", "Si", "Si", "C", "C", "C", "C", "Si", "Si", "Si", "Si", "C", "C", "C", "C", "Si", "Si", "Si", "Si", "C", "C", "C", "C", "Si", "Si", "Si", "Si", "C", "C", "C", "C", "Si", "Si", "Si", "Si", "C", "C", "C", "C", "Si", "Si", "Si", "Si", "C", "C", "C", "C", "Si", "Si", "Si", "Si", "C", "C", "C", "C", "Si", "Si", "Si", "Si", "Co", "Co", "B", "Co", "Co", "Co", "B", "B", "Co", "Co", "Co", "Co", "Co", "Co", "B", "B", "Co", "Co", "Co", "Co", "Co", "Co", "B", "B", "Co", "Co", "Co", "Co", "Co", "Co", "B", "B", "Co", "Co", "Co", "Co", "Co", "Co", "B", "B", "Co", "Co", "Co"], "cartesian_positions_angstrom": [[-2.775, 0.415, -15.743], [-0.304, 0.415, -15.744], [-4.612, 2.128, -15.618], [-1.541, 4.23, -15.318], [-1.54, 2.318, -14.869], [-4.615, 0.216, -14.86], [-3.189, 3.956, -13.942], [-6.042, 3.955, -13.94], [-1.538, 0.254, -13.744], [-5.852, 1.492, -13.582], [-3.373, 1.494, -13.581], [-1.539, 2.609, -12.527], [-4.615, 2.89, -12.347], [-3.443, 5.244, -12.102], [-5.79, 5.242, -12.102], [-1.539, 2.665, -10.536], [-4.615, 2.697, -10.424], [-3.071, 5.31, -10.3], [-0.006, 5.309, -10.299], [-3.071, 1.796, -9.812], [-0.007, 1.796, -9.812], [-1.539, 4.406, -9.767], [-4.614, 4.425, -9.674], [-3.072, 1.787, -7.91], [-0.005, 1.787, -7.909], [-1.538, 4.42, -7.88], [-4.614, 4.431, -7.824], [-1.538, 0.885, -7.264], [-4.614, 0.898, -7.252], [-0.006, 3.545, -7.224], [-3.07, 3.544, -7.225], [-6.153, 3.548, -5.341], [-1.538, 0.885, -5.364], [-3.073, 3.549, -5.341], [-4.613, 0.895, -5.358], [-4.614, 4.442, -4.723], [-6.154, 1.773, -4.722], [-1.538, 4.439, -4.72], [-3.073, 1.774, -4.722], [-4.614, 4.44, -2.836], [-6.152, 1.776, -2.836], [-1.538, 4.44, -2.836], [-3.076, 1.776, -2.836], [-3.076, 5.327, -2.205], [-4.614, 2.664, -2.205], [0.0, 0.0, -2.205], [-1.538, 2.664, -2.205], [-3.076, 5.327, -0.312], [-4.614, 2.664, -0.312], [0.0, 0.0, -0.312], [-1.538, 2.664, -0.312], [-4.614, 4.44, 0.312], [-6.152, 1.776, 0.312], [-1.538, 4.44, 0.312], [-3.076, 1.776, 0.312], [-4.614, 4.44, 2.199], [-6.152, 1.776, 2.199], [-1.538, 4.44, 2.199], [-3.076, 1.776, 2.199], [-6.152, 3.552, 2.83], [-1.538, 0.888, 2.83], [-3.076, 3.552, 2.83], [-4.614, 0.888, 2.83], [-6.148, 3.558, 4.73], [-1.54, 0.895, 4.726], [-3.074, 3.55, 4.727], [-4.614, 0.885, 4.728], [-4.605, 4.437, 5.358], [-6.148, 1.78, 5.343], [-1.541, 4.449, 5.34], [-3.083, 1.773, 5.353], [-1.541, 4.454, 7.221], [-6.149, 1.78, 7.232], [-3.091, 1.769, 7.253], [-4.594, 4.433, 7.264], [-1.547, 2.678, 7.818], [-6.144, 5.32, 7.846], [-4.623, 2.66, 7.896], [-3.061, 5.329, 7.916], [-1.558, 2.7, 9.676], [-6.142, 5.322, 9.709], [-4.647, 2.691, 9.836], [-3.067, 0.009, 9.834], [-0.107, 1.739, 10.299], [-3.048, 1.858, 10.379], [-1.449, 4.412, 10.433], [-4.646, 4.486, 10.512], [-2.709, 0.287, 11.903], [-4.855, 2.086, 11.94], [-0.738, 1.983, 12.463], [-0.776, 4.089, 12.669], [-4.607, 4.32, 12.772], [-2.664, 2.621, 12.921], [-5.781, 0.601, 13.067], [-2.663, 4.539, 13.58], [-1.471, 0.796, 13.952], [-3.881, 0.886, 13.987], [-5.752, 2.433, 14.091], [-1.494, 3.629, 14.95], [-3.833, 3.614, 14.952], [-5.736, 5.13, 15.035], [-2.646, 1.965, 15.222], [-5.75, 3.282, 15.894], [-2.68, 0.108, 16.06], [-0.788, 1.638, 16.132], [-4.552, 1.646, 16.147], [-0.787, 4.346, 17.079], [-4.557, 4.334, 17.081], [-2.668, 2.762, 17.182], [-5.748, 0.635, 17.414], [-2.674, 4.647, 17.944], [-5.751, 2.522, 18.187], [-3.851, 0.945, 18.285], [-1.496, 0.947, 18.282], [-1.487, 3.661, 19.244], [-3.859, 3.66, 19.245], [-5.749, 5.172, 19.293], [-2.674, 2.021, 19.522], [-5.749, 3.317, 20.146], [-2.672, 0.155, 20.363], [-0.784, 1.662, 20.384], [-4.562, 1.662, 20.386], [-0.794, 4.469, 21.373], [-4.551, 4.469, 21.373], [-2.672, 2.879, 21.379], [-5.749, 0.726, 21.744], [-2.673, 4.714, 22.334], [-5.75, 2.642, 22.29], [-3.907, 1.099, 22.601], [-1.436, 1.099, 22.604]]}, "structure_relaxed_in_r2scan": {"lattice_angstrom": [[0.0, 5.327, 0.0], [-6.152, 0.0, 0.0], [-1.149, -2.273, 39.626]], "species": ["Co", "Co", "Co", "B", "Co", "B", "Co", "Co", "Si", "Co", "Co", "Si", "Si", "Si", "Si", "C", "C", "C", "C", "Si", "Si", "Si", "Si", "C", "C", "C", "C", "Si", "Si", "Si", "Si", "C", "C", "C", "C", "Si", "Si", "Si", "Si", "C", "C", "C", "C", "Si", "Si", "Si", "Si", "C", "C", "C", "C", "Si", "Si", "Si", "Si", "C", "C", "C", "C", "Si", "Si", "Si", "Si", "C", "C", "C", "C", "Si", "Si", "Si", "Si", "C", "C", "C", "C", "Si", "Si", "Si", "Si", "C", "C", "C", "C", "Si", "Si", "Si", "Si", "Co", "Co", "B", "Co", "Co", "Co", "B", "B", "Co", "Co", "Co", "Co", "Co", "Co", "B", "B", "Co", "Co", "Co", "Co", "Co", "Co", "B", "B", "Co", "Co", "Co", "Co", "Co", "Co", "B", "B", "Co", "Co", "Co", "Co", "Co", "Co", "B", "B", "Co", "Co", "Co"], "cartesian_positions_angstrom": [[-2.794, 0.403, -15.781], [-0.281, 0.403, -15.78], [-4.613, 2.04, -15.706], [-1.538, 4.208, -15.316], [-1.538, 2.289, -14.908], [-4.613, 0.135, -14.733], [-3.185, 3.972, -13.942], [-6.043, 3.97, -13.941], [-1.538, 0.262, -13.724], [-5.841, 1.481, -13.594], [-3.386, 1.481, -13.594], [-1.537, 2.59, -12.533], [-4.613, 2.914, -12.338], [-3.453, 5.247, -12.091], [-5.775, 5.247, -12.091], [-1.538, 2.675, -10.532], [-4.613, 2.704, -10.421], [-3.071, 5.322, -10.294], [-0.005, 5.322, -10.293], [-3.066, 1.803, -9.812], [-0.009, 1.803, -9.813], [-1.538, 4.421, -9.77], [-4.614, 4.437, -9.678], [-3.071, 1.792, -7.903], [-0.005, 1.79, -7.904], [-1.537, 4.42, -7.874], [-4.614, 4.434, -7.823], [-1.538, 0.885, -7.268], [-4.613, 0.9, -7.257], [-0.006, 3.546, -7.226], [-3.07, 3.548, -7.226], [-6.153, 3.546, -5.338], [-1.539, 0.882, -5.364], [-3.075, 3.548, -5.339], [-4.613, 0.895, -5.358], [-4.614, 4.443, -4.726], [-6.155, 1.772, -4.725], [-1.537, 4.437, -4.723], [-3.073, 1.774, -4.725], [-4.614, 4.44, -2.836], [-6.152, 1.776, -2.836], [-1.538, 4.44, -2.836], [-3.076, 1.776, -2.836], [-3.076, 5.327, -2.205], [-4.614, 2.664, -2.205], [0.0, 0.0, -2.205], [-1.538, 2.664, -2.205], [-3.076, 5.327, -0.312], [-4.614, 2.664, -0.312], [0.0, 0.0, -0.312], [-1.538, 2.664, -0.312], [-4.614, 4.44, 0.312], [-6.152, 1.776, 0.312], [-1.538, 4.44, 0.312], [-3.076, 1.776, 0.312], [-4.614, 4.44, 2.199], [-6.152, 1.776, 2.199], [-1.538, 4.44, 2.199], [-3.076, 1.776, 2.199], [-6.152, 3.552, 2.83], [-1.538, 0.888, 2.83], [-3.076, 3.552, 2.83], [-4.614, 0.888, 2.83], [-6.149, 3.555, 4.727], [-1.539, 0.891, 4.721], [-3.074, 3.545, 4.724], [-4.615, 0.882, 4.722], [-4.605, 4.436, 5.355], [-6.148, 1.777, 5.342], [-1.541, 4.446, 5.34], [-3.082, 1.769, 5.349], [-1.539, 4.453, 7.219], [-6.151, 1.778, 7.225], [-3.087, 1.767, 7.242], [-4.599, 4.432, 7.256], [-1.547, 2.677, 7.82], [-6.144, 5.323, 7.851], [-4.62, 2.658, 7.89], [-3.064, 5.328, 7.906], [-1.558, 2.691, 9.677], [-6.148, 5.32, 9.72], [-4.652, 2.682, 9.813], [-3.064, 0.007, 9.821], [-0.107, 1.736, 10.318], [-3.055, 1.855, 10.392], [-1.468, 4.408, 10.412], [-4.646, 4.464, 10.504], [-2.749, 0.223, 11.947], [-4.883, 2.061, 12.023], [-0.757, 1.899, 12.461], [-0.764, 4.104, 12.734], [-4.637, 4.341, 12.836], [-2.638, 2.65, 12.816], [-5.796, 0.608, 13.115], [-2.704, 4.559, 13.679], [-1.49, 0.779, 14.024], [-3.887, 0.964, 14.051], [-5.804, 2.405, 14.224], [-1.515, 3.622, 15.065], [-3.865, 3.548, 15.022], [-5.725, 5.166, 15.103], [-2.651, 1.943, 15.348], [-5.779, 3.279, 16.034], [-2.714, 0.089, 16.189], [-0.803, 1.607, 16.273], [-4.566, 1.658, 16.31], [-0.809, 4.392, 17.239], [-4.562, 4.352, 17.234], [-2.664, 2.769, 17.294], [-5.758, 0.634, 17.631], [-2.687, 4.672, 18.147], [-5.772, 2.574, 18.434], [-3.879, 0.969, 18.508], [-1.497, 0.977, 18.514], [-1.498, 3.619, 19.467], [-3.881, 3.618, 19.46], [-5.764, 5.147, 19.522], [-2.689, 2.017, 19.818], [-5.764, 3.313, 20.444], [-2.687, 0.1, 20.627], [-0.803, 1.646, 20.68], [-4.571, 1.647, 20.677], [-0.818, 4.492, 21.676], [-4.558, 4.491, 21.675], [-2.688, 2.924, 21.657], [-5.762, 0.735, 22.077], [-2.688, 4.756, 22.709], [-5.763, 2.681, 22.65], [-3.935, 1.129, 22.962], [-1.439, 1.13, 22.962]]}}, {"contact_face": "(010)", "contact_strains_percent": [4.2, -6.9], "area_angstrom2": 65.5, "formula": "C64B26Co71Si72", "electron_barrier_eV": 1.12, "hole_barrier_eV": 2.01, "interface_energy_J_per_m2": 1.78, "rough_electron_barrier_at_the_opposite_face_eV": 1.67, "k_mesh": [6, 2, 1], "largest_force_eV_per_angstrom": 0.071, "relaxation_settled": true, "thickest_mixed_layer_angstrom": 0.0, "contact_atoms": 97, "contact_atoms_over_3.6_angstrom_from_the_semiconductors": 60, "structure_from_the_learned_potential": {"lattice_angstrom": [[0.0, 5.327, 0.0], [-12.303, 0.0, 0.0], [-1.213, -2.435, 35.071]], "species": ["Co", "Co", "Co", "Co", "Co", "Co", "Co", "Co", "Co", "Co", "Co", "Co", "B", "B", "B", "Co", "Co", "B", "Co", "Co", "Co", "B", "B", "Co", "Co", "Co", "Co", "Co", "B", "Co", "Co", "Si", "Si", "Si", "Si", "Si", "Si", "Si", "Si", "C", "C", "C", "C", "C", "C", "C", "C", "Si", "Si", "Si", "Si", "Si", "Si", "Si", "Si", "C", "C", "C", "C", "C", "C", "C", "C", "Si", "Si", "Si", "Si", "Si", "Si", "Si", "Si", "C", "C", "C", "C", "C", "C", "C", "C", "Si", "Si", "Si", "Si", "Si", "Si", "Si", "Si", "C", "C", "C", "C", "C", "C", "C", "C", "Si", "Si", "Si", "Si", "Si", "Si", "Si", "Si", "C", "C", "C", "C", "C", "C", "C", "C", "Si", "Si", "Si", "Si", "Si", "Si", "Si", "Si", "C", "C", "C", "C", "C", "C", "C", "C", "Si", "Si", "Si", "Si", "Si", "Si", "Si", "Si", "C", "C", "C", "C", "C", "C", "C", "C", "Si", "Si", "Si", "Si", "Si", "Si", "Si", "Si", "C", "C", "C", "C", "C", "C", "C", "C", "Si", "Si", "Si", "Si", "Si", "Si", "Si", "Si", "Co", "Co", "Co", "Co", "Co", "B", "B", "Co", "Co", "Co", "B", "B", "Co", "Co", "Co", "B", "B", "B", "Co", "Co", "Co", "Co", "Co", "Co", "Co", "Co", "Co", "Co", "Co", "Co", "B", "B", "B", "B", "B", "B", "Co", "Co", "Co", "Co", "Co", "Co", "Co", "Co", "Co", "Co", "Co", "Co", "Co", "Co", "Co", "Co", "Co", "Co", "Co", "Co", "Co", "B", "B", "B", "B", "B", "B", "Co", "Co", "Co"], "cartesian_positions_angstrom": [[-0.796, 2.444, -14.365], [-12.162, 5.05, -14.368], [-8.072, 5.002, -14.301], [-4.88, 2.352, -14.3], [-3.976, 5.16, -14.303], [-8.995, 2.374, -14.299], [-2.862, 3.231, -13.556], [-1.902, 0.485, -13.552], [-11.051, 3.094, -13.538], [-10.105, 0.384, -13.528], [-6.029, 0.394, -13.493], [-6.936, 3.053, -13.494], [-1.641, 2.159, -12.495], [-9.888, 2.001, -12.394], [-7.253, 4.663, -12.354], [-12.094, 1.125, -12.379], [-0.759, 4.06, -12.339], [-3.162, 4.87, -12.337], [-4.928, 3.807, -12.315], [-3.91, 1.406, -12.291], [-7.994, 1.248, -12.262], [-5.848, 1.943, -12.246], [-11.148, 4.619, -12.245], [-9.112, 3.879, -12.221], [-2.748, 3.391, -11.068], [-6.021, 0.217, -11.046], [-1.892, 0.741, -11.036], [-11.111, 2.879, -11.012], [-0.842, 2.56, -10.994], [-7.046, 3.117, -10.977], [-9.976, 0.528, -10.958], [-9.02, 2.223, -9.892], [-7.96, 4.861, -9.893], [-4.742, 4.041, -9.897], [-12.144, 1.24, -9.794], [-3.456, 1.725, -9.74], [-1.26, 4.395, -9.736], [-5.916, 1.818, -9.584], [-10.907, 4.459, -9.574], [-4.624, 4.402, -7.95], [-7.739, 4.54, -7.928], [-9.189, 1.876, -7.924], [-12.286, 1.71, -7.911], [-3.098, 1.722, -7.869], [-1.516, 4.373, -7.863], [-6.158, 1.785, -7.762], [-10.758, 4.441, -7.75], [-6.187, 3.596, -7.281], [-3.092, 3.513, -7.285], [-1.533, 0.846, -7.274], [-10.724, 0.922, -7.249], [-7.712, 0.94, -7.234], [-4.622, 0.843, -7.234], [-12.297, 3.492, -7.23], [-9.2, 3.597, -7.22], [-12.303, 3.53, -5.341], [-1.535, 0.873, -5.367], [-9.214, 3.564, -5.332], [-10.749, 0.905, -5.351], [-6.164, 3.574, -5.367], [-7.702, 0.902, -5.34], [-3.084, 3.539, -5.372], [-4.614, 0.869, -5.343], [-10.763, 4.444, -4.729], [-12.303, 1.763, -4.723], [-7.688, 4.456, -4.716], [-9.224, 1.79, -4.712], [-4.617, 4.431, -4.726], [-6.154, 1.784, -4.736], [-1.543, 4.426, -4.733], [-3.074, 1.764, -4.733], [-10.765, 4.44, -2.836], [-12.303, 1.776, -2.836], [-7.69, 4.44, -2.836], [-9.227, 1.776, -2.836], [-4.614, 4.44, -2.836], [-6.152, 1.776, -2.836], [-1.538, 4.44, -2.836], [-3.076, 1.776, -2.836], [-9.227, 5.327, -2.205], [-10.765, 2.664, -2.205], [-6.152, 5.327, -2.205], [-7.69, 2.664, -2.205], [-3.076, 5.327, -2.205], [-4.614, 2.664, -2.205], [0.0, 0.0, -2.205], [-1.538, 2.664, -2.205], [-9.227, 5.327, -0.312], [-10.765, 2.664, -0.312], [-6.152, 5.327, -0.312], [-7.69, 2.664, -0.312], [-3.076, 5.327, -0.312], [-4.614, 2.664, -0.312], [0.0, 0.0, -0.312], [-1.538, 2.664, -0.312], [-10.765, 4.44, 0.312], [-12.303, 1.776, 0.312], [-7.69, 4.44, 0.312], [-9.227, 1.776, 0.312], [-4.614, 4.44, 0.312], [-6.152, 1.776, 0.312], [-1.538, 4.44, 0.312], [-3.076, 1.776, 0.312], [-10.765, 4.44, 2.199], [-12.303, 1.776, 2.199], [-7.69, 4.44, 2.199], [-9.227, 1.776, 2.199], [-4.614, 4.44, 2.199], [-6.152, 1.776, 2.199], [-1.538, 4.44, 2.199], [-3.076, 1.776, 2.199], [-12.303, 3.552, 2.83], [-1.538, 0.888, 2.83], [-9.227, 3.552, 2.83], [-10.765, 0.888, 2.83], [-6.152, 3.552, 2.83], [-7.69, 0.888, 2.83], [-3.076, 3.552, 2.83], [-4.614, 0.888, 2.83], [-12.306, 3.563, 4.717], [-1.548, 0.887, 4.73], [-9.218, 3.556, 4.719], [-10.765, 0.898, 4.71], [-6.146, 3.551, 4.749], [-7.679, 0.892, 4.729], [-3.083, 3.545, 4.742], [-4.611, 0.88, 4.748], [-10.756, 4.449, 5.314], [-12.31, 1.785, 5.312], [-7.686, 4.448, 5.352], [-9.222, 1.775, 5.329], [-4.611, 4.435, 5.383], [-6.142, 1.773, 5.37], [-1.549, 4.436, 5.349], [-3.082, 1.771, 5.373], [-0.004, 1.788, 7.181], [-10.753, 4.452, 7.187], [-9.227, 1.775, 7.212], [-7.694, 4.456, 7.253], [-1.547, 4.428, 7.248], [-6.141, 1.77, 7.281], [-3.077, 1.768, 7.295], [-4.607, 4.434, 7.312], [-12.291, 0.016, 7.771], [-10.771, 2.675, 7.786], [-7.701, 2.675, 7.84], [-9.242, 0.012, 7.869], [-1.518, 2.642, 7.882], [-6.16, 5.315, 7.924], [-3.062, 5.327, 7.932], [-4.611, 2.659, 7.947], [-12.266, 0.026, 9.614], [-10.763, 2.68, 9.645], [-7.731, 2.687, 9.707], [-1.492, 2.634, 9.764], [-9.256, 0.012, 9.804], [-6.181, 5.308, 9.816], [-4.602, 2.675, 9.882], [-3.048, 0.014, 9.895], [-1.381, 4.413, 10.25], [-10.854, 4.394, 10.292], [-9.265, 1.845, 10.324], [-6.28, 1.774, 10.348], [-12.136, 1.703, 10.431], [-7.78, 4.396, 10.499], [-4.579, 4.469, 10.54], [-3.04, 1.808, 10.549], [-1.281, 2.628, 11.823], [-9.951, 0.246, 11.865], [-6.181, 5.331, 11.896], [-5.084, 2.581, 11.949], [-2.251, 5.309, 11.964], [-9.222, 2.212, 12.368], [-10.316, 3.695, 12.82], [-8.248, 4.099, 12.8], [-11.364, 1.909, 12.862], [-12.207, 4.504, 12.899], [-0.875, 1.036, 13.018], [-6.292, 3.733, 13.101], [-7.128, 1.918, 13.118], [-4.21, 4.508, 13.1], [-3.125, 1.84, 13.135], [-4.972, 1.043, 13.187], [-2.379, 3.718, 13.152], [-8.609, 0.725, 13.235], [-10.148, 5.235, 14.195], [-1.073, 2.688, 14.222], [-6.164, 5.298, 14.314], [-9.339, 2.521, 14.296], [-1.964, 5.316, 14.302], [-5.186, 2.663, 14.361], [-12.196, 0.699, 14.98], [-11.331, 3.337, 14.994], [-7.283, 3.32, 15.108], [-4.065, 0.668, 15.103], [-3.135, 3.395, 15.108], [-8.17, 0.672, 15.176], [-2.84, 4.982, 16.316], [-6.975, 4.931, 16.326], [-11.091, 4.926, 16.245], [-4.32, 2.298, 16.312], [-8.427, 2.258, 16.352], [-0.194, 2.275, 16.244], [-0.987, 4.17, 16.27], [-5.124, 4.178, 16.329], [-9.241, 4.146, 16.302], [-2.069, 1.54, 16.268], [-6.182, 1.499, 16.349], [-10.28, 1.484, 16.294], [-3.131, 3.362, 17.536], [-7.252, 3.347, 17.55], [-11.336, 3.327, 17.497], [-4.052, 0.702, 17.537], [-8.15, 0.641, 17.595], [-12.241, 0.675, 17.482], [-1.084, 2.611, 18.266], [-5.184, 2.656, 18.316], [-9.296, 2.604, 18.306], [-1.99, 5.322, 18.267], [-6.086, 5.278, 18.324], [-10.21, 5.26, 18.304], [-3.082, 1.838, 19.511], [-7.143, 1.771, 19.559], [-11.25, 1.78, 19.517], [-0.782, 1.012, 19.493], [-4.96, 1.064, 19.561], [-9.019, 0.993, 19.546], [-2.234, 3.714, 19.507], [-6.412, 3.669, 19.528], [-10.465, 3.667, 19.549], [-4.096, 4.515, 19.529], [-8.25, 4.428, 19.564], [-0.025, 4.448, 19.506]]}, "structure_relaxed_in_r2scan": {"lattice_angstrom": [[0.0, 5.327, 0.0], [-12.303, 0.0, 0.0], [-1.216, -2.437, 35.465]], "species": ["Co", "Co", "Co", "Co", "Co", "Co", "Co", "Co", "Co", "Co", "Co", "Co", "B", "B", "B", "Co", "Co", "B", "Co", "Co", "Co", "B", "B", "Co", "Co", "Co", "Co", "Co", "B", "Co", "Co", "Si", "Si", "Si", "Si", "Si", "Si", "Si", "Si", "C", "C", "C", "C", "C", "C", "C", "C", "Si", "Si", "Si", "Si", "Si", "Si", "Si", "Si", "C", "C", "C", "C", "C", "C", "C", "C", "Si", "Si", "Si", "Si", "Si", "Si", "Si", "Si", "C", "C", "C", "C", "C", "C", "C", "C", "Si", "Si", "Si", "Si", "Si", "Si", "Si", "Si", "C", "C", "C", "C", "C", "C", "C", "C", "Si", "Si", "Si", "Si", "Si", "Si", "Si", "Si", "C", "C", "C", "C", "C", "C", "C", "C", "Si", "Si", "Si", "Si", "Si", "Si", "Si", "Si", "C", "C", "C", "C", "C", "C", "C", "C", "Si", "Si", "Si", "Si", "Si", "Si", "Si", "Si", "C", "C", "C", "C", "C", "C", "C", "C", "Si", "Si", "Si", "Si", "Si", "Si", "Si", "Si", "C", "C", "C", "C", "C", "C", "C", "C", "Si", "Si", "Si", "Si", "Si", "Si", "Si", "Si", "Co", "Co", "Co", "Co", "Co", "B", "B", "Co", "Co", "Co", "B", "B", "Co", "Co", "Co", "B", "B", "B", "Co", "Co", "Co", "Co", "Co", "Co", "Co", "Co", "Co", "Co", "Co", "Co", "B", "B", "B", "B", "B", "B", "Co", "Co", "Co", "Co", "Co", "Co", "Co", "Co", "Co", "Co", "Co", "Co", "Co", "Co", "Co", "Co", "Co", "Co", "Co", "Co", "Co", "B", "B", "B", "B", "B", "B", "Co", "Co", "Co"], "cartesian_positions_angstrom": [[-0.761, 2.438, -14.444], [-12.209, 5.054, -14.467], [-8.109, 4.963, -14.345], [-4.88, 2.312, -14.377], [-4.021, 5.125, -14.394], [-9.012, 2.329, -14.377], [-2.842, 3.254, -13.649], [-1.949, 0.556, -13.646], [-11.027, 3.189, -13.646], [-10.149, 0.34, -13.606], [-6.069, 0.41, -13.574], [-6.942, 3.026, -13.562], [-1.632, 2.184, -12.515], [-9.968, 1.962, -12.432], [-7.217, 4.585, -12.366], [-12.098, 1.147, -12.417], [-0.775, 4.099, -12.433], [-3.12, 4.852, -12.375], [-4.907, 3.836, -12.348], [-3.912, 1.434, -12.342], [-8.067, 1.203, -12.337], [-5.862, 1.922, -12.227], [-11.142, 4.618, -12.19], [-9.08, 3.825, -12.259], [-2.694, 3.415, -11.071], [-6.084, 0.234, -11.073], [-1.921, 0.764, -11.07], [-11.11, 2.883, -11.05], [-0.823, 2.588, -11.006], [-7.039, 3.054, -10.993], [-9.984, 0.494, -10.986], [-9.045, 2.184, -9.896], [-7.95, 4.794, -9.893], [-4.756, 4.052, -9.906], [-12.156, 1.237, -9.795], [-3.425, 1.801, -9.709], [-1.259, 4.449, -9.703], [-5.844, 1.802, -9.589], [-10.994, 4.469, -9.584], [-4.624, 4.41, -7.953], [-7.739, 4.523, -7.935], [-9.195, 1.86, -7.935], [-12.285, 1.717, -7.913], [-3.081, 1.737, -7.851], [-1.528, 4.39, -7.844], [-6.143, 1.781, -7.771], [-10.771, 4.437, -7.76], [-6.181, 3.589, -7.282], [-3.094, 3.525, -7.27], [-1.528, 0.855, -7.258], [-10.73, 0.914, -7.248], [-7.704, 0.932, -7.249], [-4.613, 0.851, -7.226], [-12.304, 3.502, -7.224], [-9.212, 3.589, -7.23], [-12.305, 3.53, -5.336], [-1.531, 0.878, -5.355], [-9.216, 3.56, -5.338], [-10.75, 0.902, -5.348], [-6.164, 3.573, -5.366], [-7.7, 0.899, -5.348], [-3.086, 3.545, -5.36], [-4.611, 0.87, -5.336], [-10.762, 4.441, -4.732], [-12.3, 1.766, -4.721], [-7.69, 4.454, -4.722], [-9.222, 1.786, -4.717], [-4.618, 4.433, -4.724], [-6.155, 1.784, -4.739], [-1.543, 4.428, -4.731], [-3.073, 1.768, -4.731], [-10.765, 4.44, -2.836], [-12.303, 1.776, -2.836], [-7.69, 4.44, -2.836], [-9.227, 1.776, -2.836], [-4.614, 4.44, -2.836], [-6.152, 1.776, -2.836], [-1.538, 4.44, -2.836], [-3.076, 1.776, -2.836], [-9.227, 5.327, -2.205], [-10.765, 2.664, -2.205], [-6.152, 5.327, -2.205], [-7.69, 2.664, -2.205], [-3.076, 5.327, -2.205], [-4.614, 2.664, -2.205], [0.0, 0.0, -2.205], [-1.538, 2.664, -2.205], [-9.227, 5.327, -0.312], [-10.765, 2.664, -0.312], [-6.152, 5.327, -0.312], [-7.69, 2.664, -0.312], [-3.076, 5.327, -0.312], [-4.614, 2.664, -0.312], [0.0, 0.0, -0.312], [-1.538, 2.664, -0.312], [-10.765, 4.44, 0.312], [-12.303, 1.776, 0.312], [-7.69, 4.44, 0.312], [-9.227, 1.776, 0.312], [-4.614, 4.44, 0.312], [-6.152, 1.776, 0.312], [-1.538, 4.44, 0.312], [-3.076, 1.776, 0.312], [-10.765, 4.44, 2.199], [-12.303, 1.776, 2.199], [-7.69, 4.44, 2.199], [-9.227, 1.776, 2.199], [-4.614, 4.44, 2.199], [-6.152, 1.776, 2.199], [-1.538, 4.44, 2.199], [-3.076, 1.776, 2.199], [-12.303, 3.552, 2.83], [-1.538, 0.888, 2.83], [-9.227, 3.552, 2.83], [-10.765, 0.888, 2.83], [-6.152, 3.552, 2.83], [-7.69, 0.888, 2.83], [-3.076, 3.552, 2.83], [-4.614, 0.888, 2.83], [-12.306, 3.56, 4.717], [-1.545, 0.886, 4.729], [-9.222, 3.554, 4.718], [-10.765, 0.894, 4.711], [-6.149, 3.551, 4.744], [-7.684, 0.891, 4.727], [-3.081, 3.546, 4.738], [-4.612, 0.882, 4.742], [-10.758, 4.446, 5.325], [-12.307, 1.783, 5.324], [-7.691, 4.447, 5.356], [-9.225, 1.776, 5.338], [-4.612, 4.436, 5.38], [-6.146, 1.773, 5.369], [-1.546, 4.435, 5.352], [-3.078, 1.772, 5.373], [-0.001, 1.784, 7.195], [-10.756, 4.45, 7.197], [-9.228, 1.778, 7.219], [-7.697, 4.455, 7.254], [-1.544, 4.428, 7.246], [-6.147, 1.771, 7.273], [-3.073, 1.772, 7.29], [-4.609, 4.434, 7.3], [-12.292, 0.012, 7.796], [-10.771, 2.675, 7.814], [-7.701, 2.676, 7.857], [-9.243, 0.016, 7.884], [-1.513, 2.645, 7.895], [-6.161, 5.317, 7.918], [-3.062, 5.326, 7.924], [-4.614, 2.656, 7.936], [-12.269, 0.014, 9.642], [-10.761, 2.68, 9.67], [-7.719, 2.69, 9.727], [-1.482, 2.63, 9.777], [-9.245, 0.024, 9.814], [-6.179, 5.305, 9.806], [-4.599, 2.652, 9.864], [-3.051, -0.007, 9.872], [-1.4, 4.416, 10.278], [-10.842, 4.398, 10.317], [-9.254, 1.864, 10.361], [-6.265, 1.762, 10.359], [-12.128, 1.693, 10.493], [-7.763, 4.414, 10.513], [-4.586, 4.447, 10.489], [-3.038, 1.786, 10.503], [-1.368, 2.628, 11.872], [-10.042, 0.298, 11.917], [-6.094, 5.277, 11.927], [-5.134, 2.63, 11.996], [-2.215, 5.351, 12.03], [-9.275, 2.285, 12.386], [-10.288, 3.728, 12.782], [-8.241, 4.207, 12.893], [-11.439, 1.977, 12.904], [-12.239, 4.445, 12.963], [-0.896, 1.048, 13.096], [-6.306, 3.732, 13.211], [-7.187, 1.907, 13.095], [-4.147, 4.448, 13.214], [-3.204, 1.857, 13.234], [-4.993, 1.017, 13.216], [-2.274, 3.747, 13.252], [-8.784, 0.834, 13.334], [-10.146, 5.149, 14.358], [-1.128, 2.601, 14.394], [-6.143, 5.292, 14.452], [-9.37, 2.515, 14.416], [-1.963, 5.292, 14.457], [-5.247, 2.56, 14.507], [-12.157, 0.708, 15.065], [-11.393, 3.352, 15.122], [-7.339, 3.374, 15.178], [-4.047, 0.669, 15.239], [-3.186, 3.407, 15.226], [-8.141, 0.682, 15.263], [-2.845, 4.968, 16.5], [-7.007, 4.923, 16.507], [-11.117, 4.912, 16.424], [-4.326, 2.275, 16.479], [-8.428, 2.25, 16.486], [-0.203, 2.243, 16.413], [-1.014, 4.158, 16.445], [-5.184, 4.153, 16.487], [-9.271, 4.136, 16.461], [-2.062, 1.547, 16.451], [-6.187, 1.522, 16.541], [-10.275, 1.463, 16.451], [-3.184, 3.381, 17.751], [-7.3, 3.352, 17.773], [-11.37, 3.33, 17.721], [-4.064, 0.704, 17.748], [-8.159, 0.668, 17.784], [-12.233, 0.687, 17.709], [-1.118, 2.602, 18.485], [-5.228, 2.624, 18.54], [-9.339, 2.57, 18.523], [-1.982, 5.29, 18.481], [-6.099, 5.245, 18.549], [-10.205, 5.207, 18.516], [-3.118, 1.815, 19.768], [-7.21, 1.756, 19.833], [-11.284, 1.759, 19.77], [-0.825, 1.032, 19.739], [-4.989, 1.064, 19.831], [-9.059, 0.975, 19.824], [-2.265, 3.727, 19.759], [-6.436, 3.657, 19.788], [-10.471, 3.641, 19.837], [-4.098, 4.51, 19.801], [-8.256, 4.414, 19.838], [0.001, 4.472, 19.78]]}}, {"contact_face": "(010)", "contact_strains_percent": [4.8, 4.2], "area_angstrom2": 49.2, "formula": "C48B23Co62Si54", "electron_barrier_eV": 1.11, "hole_barrier_eV": 2.02, "interface_energy_J_per_m2": 1.7, "rough_electron_barrier_at_the_opposite_face_eV": 1.14, "k_mesh": [6, 4, 1], "largest_force_eV_per_angstrom": 0.122, "relaxation_settled": true, "thickest_mixed_layer_angstrom": 0.0, "contact_atoms": 85, "contact_atoms_over_3.6_angstrom_from_the_semiconductors": 56, "structure_from_the_learned_potential": {"lattice_angstrom": [[0.0, 5.327, 0.0], [-9.227, 0.0, 0.0], [3.434, 0.093, 37.69]], "species": ["Co", "Co", "Co", "Co", "Co", "B", "Co", "B", "Co", "Co", "B", "B", "B", "Co", "Co", "Co", "B", "Co", "Co", "Co", "Si", "Si", "Si", "Si", "Si", "Si", "C", "C", "C", "C", "C", "C", "Si", "Si", "Si", "Si", "Si", "Si", "C", "C", "C", "C", "C", "C", "Si", "Si", "Si", "Si", "Si", "Si", "C", "C", "C", "C", "C", "C", "Si", "Si", "Si", "Si", "Si", "Si", "C", "C", "C", "C", "C", "C", "Si", "Si", "Si", "Si", "Si", "Si", "C", "C", "C", "C", "C", "C", "Si", "Si", "Si", "Si", "Si", "Si", "C", "C", "C", "C", "C", "C", "Si", "Si", "Si", "Si", "Si", "Si", "C", "C", "C", "C", "C", "C", "Si", "Si", "Si", "Si", "Si", "Si", "C", "C", "C", "C", "C", "C", "Si", "Si", "Si", "Si", "Si", "Si", "Co", "Co", "Co", "Co", "Co", "Co", "B", "Co", "Co", "B", "B", "B", "B", "Co", "Co", "Co", "Co", "Co", "Co", "Co", "Co", "B", "B", "B", "B", "Co", "Co", "Co", "Co", "Co", "Co", "Co", "Co", "Co", "Co", "Co", "Co", "B", "B", "B", "B", "Co", "Co", "Co", "Co", "Co", "Co", "Co", "Co", "Co", "Co", "Co", "Co", "B", "B", "B", "B", "Co", "Co", "Co", "Co", "Co", "Co", "Co", "Co"], "cartesian_positions_angstrom": [[-0.861, 5.342, -13.808], [-6.893, 2.62, -13.782], [-1.772, 2.319, -13.788], [-5.869, 4.928, -13.719], [-5.184, 1.553, -12.596], [-7.116, 0.877, -12.714], [-2.636, 4.232, -12.641], [-0.669, 3.645, -12.706], [-8.97, 1.808, -12.593], [-8.006, 4.358, -12.559], [-2.064, 0.838, -12.495], [-3.308, 2.175, -12.538], [-5.712, 3.494, -12.43], [-0.676, 5.216, -11.255], [-7.093, 2.462, -11.173], [-1.668, 2.533, -11.175], [-8.001, 0.585, -11.17], [-6.094, 5.072, -11.155], [-3.465, 0.546, -11.001], [-4.297, 3.073, -10.958], [-9.119, 1.871, -9.967], [-7.845, 4.231, -9.937], [-2.044, 4.374, -9.808], [-5.636, 1.635, -9.795], [-4.645, 4.637, -9.535], [-3.008, 1.995, -9.504], [-9.202, 1.765, -8.004], [-7.724, 4.416, -7.995], [-6.073, 1.755, -7.911], [-1.615, 4.436, -7.911], [-4.632, 4.463, -7.721], [-3.052, 1.804, -7.708], [-7.666, 0.874, -7.357], [-0.03, 3.541, -7.334], [-6.192, 3.534, -7.268], [-1.491, 0.877, -7.262], [-4.603, 0.906, -7.132], [-3.085, 3.581, -7.13], [-9.237, 3.545, -5.408], [-1.515, 0.882, -5.364], [-6.173, 3.545, -5.367], [-7.682, 0.881, -5.418], [-3.075, 3.563, -5.285], [-4.611, 0.898, -5.286], [-7.703, 4.44, -4.747], [-9.212, 1.774, -4.745], [-4.632, 4.436, -4.702], [-6.166, 1.776, -4.721], [-1.522, 4.441, -4.716], [-3.058, 1.774, -4.702], [-7.69, 4.44, -2.836], [-9.227, 1.776, -2.836], [-4.614, 4.44, -2.836], [-6.152, 1.776, -2.836], [-1.538, 4.44, -2.836], [-3.076, 1.776, -2.836], [-6.152, 5.327, -2.205], [-7.69, 2.664, -2.205], [-3.076, 5.327, -2.205], [-4.614, 2.664, -2.205], [0.0, 0.0, -2.205], [-1.538, 2.664, -2.205], [-6.152, 5.327, -0.312], [-7.69, 2.664, -0.312], [-3.076, 5.327, -0.312], [-4.614, 2.664, -0.312], [0.0, 0.0, -0.312], [-1.538, 2.664, -0.312], [-7.69, 4.44, 0.312], [-9.227, 1.776, 0.312], [-4.614, 4.44, 0.312], [-6.152, 1.776, 0.312], [-1.538, 4.44, 0.312], [-3.076, 1.776, 0.312], [-7.69, 4.44, 2.199], [-9.227, 1.776, 2.199], [-4.614, 4.44, 2.199], [-6.152, 1.776, 2.199], [-1.538, 4.44, 2.199], [-3.076, 1.776, 2.199], [-9.227, 3.552, 2.83], [-1.538, 0.888, 2.83], [-6.152, 3.552, 2.83], [-7.69, 0.888, 2.83], [-3.076, 3.552, 2.83], [-4.614, 0.888, 2.83], [-9.222, 3.564, 4.717], [-1.54, 0.901, 4.717], [-6.148, 3.542, 4.743], [-7.676, 0.884, 4.732], [-3.087, 3.553, 4.728], [-4.619, 0.882, 4.741], [-7.678, 4.435, 5.358], [-9.214, 1.786, 5.312], [-4.622, 4.435, 5.372], [-6.146, 1.77, 5.382], [-1.545, 4.45, 5.312], [-3.086, 1.777, 5.348], [-9.206, 1.79, 7.179], [-1.549, 4.453, 7.181], [-3.086, 1.776, 7.246], [-7.678, 4.43, 7.264], [-4.628, 4.437, 7.294], [-6.142, 1.771, 7.315], [-1.516, 2.674, 7.77], [-0.012, 0.021, 7.777], [-3.074, 5.319, 7.862], [-7.698, 2.648, 7.906], [-4.604, 2.672, 7.942], [-6.161, 5.326, 7.952], [-1.488, 2.679, 9.612], [-0.045, 0.042, 9.62], [-3.075, 5.314, 9.743], [-7.72, 2.634, 9.812], [-4.601, 2.688, 9.91], [-6.175, 0.012, 9.921], [-2.939, 1.773, 10.247], [-7.858, 4.428, 10.281], [-1.465, 4.389, 10.305], [-0.111, 1.73, 10.446], [-4.61, 4.488, 10.572], [-6.142, 1.809, 10.579], [-2.81, 0.014, 11.802], [-7.873, 2.713, 11.926], [-3.692, 2.749, 11.996], [-6.907, 5.223, 12.019], [-0.397, 4.666, 12.407], [-1.101, 1.792, 12.702], [-2.068, 3.707, 12.853], [-5.74, 1.783, 12.957], [-4.743, 4.675, 13.031], [-8.361, 0.989, 12.914], [-3.788, 1.164, 13.174], [-6.478, 3.637, 13.204], [-8.205, 4.177, 13.647], [-2.458, 5.285, 14.15], [-3.099, 2.752, 14.273], [-7.712, 2.34, 14.287], [-6.762, 0.08, 14.329], [0.004, 0.482, 14.66], [-0.744, 3.462, 14.621], [-5.464, 3.278, 14.964], [-4.6, 0.84, 15.006], [-8.905, 2.252, 15.954], [-3.957, 2.334, 16.123], [-1.425, 5.005, 15.928], [-5.865, 4.893, 16.15], [-7.929, 4.095, 15.934], [-3.443, 4.292, 16.164], [-6.768, 1.475, 16.261], [-1.831, 1.633, 15.934], [-9.084, 0.624, 17.118], [-4.694, 0.735, 17.383], [-0.876, 3.512, 17.111], [-5.378, 3.229, 17.371], [-7.0, 5.057, 17.891], [-2.142, 5.481, 17.853], [-7.966, 2.754, 17.903], [-2.964, 2.467, 17.854], [-6.392, 3.598, 19.078], [-1.914, 3.738, 19.087], [-8.14, 1.048, 19.09], [-3.64, 0.969, 19.052], [-9.239, 4.588, 19.123], [-3.972, 4.313, 19.019], [-0.816, 1.935, 19.062], [-6.088, 1.63, 19.112], [-7.088, 5.079, 20.287], [-2.116, 5.441, 20.278], [-7.937, 2.804, 20.303], [-3.01, 2.419, 20.266], [-9.176, 0.784, 21.094], [-4.655, 0.571, 20.73], [-0.941, 3.367, 21.088], [-5.325, 3.369, 20.74], [-8.686, 2.35, 22.2], [-4.138, 2.245, 21.976], [-1.268, 4.962, 22.254], [-6.018, 4.958, 21.977], [-8.09, 4.283, 22.299], [-3.273, 4.142, 21.947], [-6.614, 1.568, 21.888], [-2.125, 1.504, 22.283], [-9.329, 0.735, 23.587], [-4.504, 0.637, 23.104], [-0.804, 3.235, 23.556], [-5.523, 3.412, 23.106]]}, "structure_relaxed_in_r2scan": {"lattice_angstrom": [[0.0, 5.327, 0.0], [-9.227, 0.0, 0.0], [3.234, 0.209, 38.301]], "species": ["Co", "Co", "Co", "Co", "Co", "B", "Co", "B", "Co", "Co", "B", "B", "B", "Co", "Co", "Co", "B", "Co", "Co", "Co", "Si", "Si", "Si", "Si", "Si", "Si", "C", "C", "C", "C", "C", "C", "Si", "Si", "Si", "Si", "Si", "Si", "C", "C", "C", "C", "C", "C", "Si", "Si", "Si", "Si", "Si", "Si", "C", "C", "C", "C", "C", "C", "Si", "Si", "Si", "Si", "Si", "Si", "C", "C", "C", "C", "C", "C", "Si", "Si", "Si", "Si", "Si", "Si", "C", "C", "C", "C", "C", "C", "Si", "Si", "Si", "Si", "Si", "Si", "C", "C", "C", "C", "C", "C", "Si", "Si", "Si", "Si", "Si", "Si", "C", "C", "C", "C", "C", "C", "Si", "Si", "Si", "Si", "Si", "Si", "C", "C", "C", "C", "C", "C", "Si", "Si", "Si", "Si", "Si", "Si", "Co", "Co", "Co", "Co", "Co", "Co", "B", "Co", "Co", "B", "B", "B", "B", "Co", "Co", "Co", "Co", "Co", "Co", "Co", "Co", "B", "B", "B", "B", "Co", "Co", "Co", "Co", "Co", "Co", "Co", "Co", "Co", "Co", "Co", "Co", "B", "B", "B", "B", "Co", "Co", "Co", "Co", "Co", "Co", "Co", "Co", "Co", "Co", "Co", "Co", "B", "B", "B", "B", "Co", "Co", "Co", "Co", "Co", "Co", "Co", "Co"], "cartesian_positions_angstrom": [[-0.887, 5.298, -13.851], [-6.863, 2.593, -13.845], [-1.814, 2.334, -13.832], [-5.838, 4.915, -13.798], [-5.156, 1.46, -12.668], [-7.145, 0.868, -12.718], [-2.746, 4.245, -12.696], [-0.643, 3.615, -12.71], [-8.992, 1.782, -12.61], [-7.994, 4.343, -12.601], [-2.032, 0.868, -12.515], [-3.313, 2.135, -12.578], [-5.693, 3.471, -12.489], [-0.673, 5.188, -11.26], [-7.063, 2.442, -11.19], [-1.713, 2.552, -11.183], [-7.999, 0.576, -11.158], [-6.09, 5.042, -11.139], [-3.427, 0.503, -11.024], [-4.357, 3.045, -11.021], [-9.128, 1.928, -9.986], [-7.862, 4.214, -9.929], [-2.005, 4.346, -9.769], [-5.659, 1.586, -9.779], [-4.581, 4.607, -9.546], [-3.076, 1.999, -9.522], [-9.203, 1.772, -8.004], [-7.721, 4.418, -7.986], [-6.081, 1.754, -7.906], [-1.604, 4.436, -7.888], [-4.624, 4.464, -7.725], [-3.059, 1.807, -7.718], [-7.672, 0.874, -7.355], [-0.023, 3.54, -7.32], [-6.186, 3.537, -7.275], [-1.496, 0.887, -7.27], [-4.606, 0.905, -7.138], [-3.082, 3.577, -7.131], [-9.238, 3.553, -5.39], [-1.517, 0.887, -5.36], [-6.171, 3.545, -5.364], [-7.684, 0.889, -5.406], [-3.079, 3.559, -5.282], [-4.61, 0.892, -5.287], [-7.699, 4.445, -4.751], [-9.216, 1.78, -4.748], [-4.63, 4.435, -4.706], [-6.16, 1.776, -4.726], [-1.531, 4.445, -4.72], [-3.062, 1.773, -4.706], [-7.69, 4.44, -2.836], [-9.227, 1.776, -2.836], [-4.614, 4.44, -2.836], [-6.152, 1.776, -2.836], [-1.538, 4.44, -2.836], [-3.076, 1.776, -2.836], [-6.152, 5.327, -2.205], [-7.69, 2.664, -2.205], [-3.076, 5.327, -2.205], [-4.614, 2.664, -2.205], [0.0, 0.0, -2.205], [-1.538, 2.664, -2.205], [-6.152, 5.327, -0.312], [-7.69, 2.664, -0.312], [-3.076, 5.327, -0.312], [-4.614, 2.664, -0.312], [0.0, 0.0, -0.312], [-1.538, 2.664, -0.312], [-7.69, 4.44, 0.312], [-9.227, 1.776, 0.312], [-4.614, 4.44, 0.312], [-6.152, 1.776, 0.312], [-1.538, 4.44, 0.312], [-3.076, 1.776, 0.312], [-7.69, 4.44, 2.199], [-9.227, 1.776, 2.199], [-4.614, 4.44, 2.199], [-6.152, 1.776, 2.199], [-1.538, 4.44, 2.199], [-3.076, 1.776, 2.199], [-9.227, 3.552, 2.83], [-1.538, 0.888, 2.83], [-6.152, 3.552, 2.83], [-7.69, 0.888, 2.83], [-3.076, 3.552, 2.83], [-4.614, 0.888, 2.83], [-9.227, 3.557, 4.714], [-1.542, 0.894, 4.715], [-6.152, 3.543, 4.735], [-7.685, 0.882, 4.727], [-3.087, 3.55, 4.724], [-4.619, 0.882, 4.736], [-7.684, 4.432, 5.354], [-9.222, 1.781, 5.321], [-4.622, 4.435, 5.368], [-6.152, 1.769, 5.373], [-1.547, 4.443, 5.32], [-3.085, 1.774, 5.35], [-9.214, 1.789, 7.186], [-1.545, 4.447, 7.184], [-3.084, 1.776, 7.242], [-7.68, 4.432, 7.251], [-4.619, 4.436, 7.281], [-6.145, 1.766, 7.293], [-1.52, 2.674, 7.793], [-0.012, 0.015, 7.785], [-3.066, 5.318, 7.869], [-7.696, 2.649, 7.893], [-4.609, 2.668, 7.929], [-6.157, 5.324, 7.939], [-1.489, 2.68, 9.641], [-0.03, 0.022, 9.624], [-3.054, 5.307, 9.744], [-7.703, 2.639, 9.79], [-4.61, 2.672, 9.876], [-6.158, 0.001, 9.897], [-2.954, 1.775, 10.253], [-7.823, 4.425, 10.299], [-1.45, 4.4, 10.38], [-0.086, 1.72, 10.412], [-4.596, 4.467, 10.531], [-6.157, 1.793, 10.564], [-2.916, 0.068, 11.858], [-7.915, 2.61, 11.92], [-3.692, 2.727, 12.034], [-7.049, 5.31, 12.104], [-0.576, 4.683, 12.554], [-1.152, 1.833, 12.856], [-2.225, 3.742, 12.992], [-5.757, 1.888, 13.013], [-4.884, 4.62, 13.094], [-8.461, 0.909, 13.114], [-3.837, 1.146, 13.275], [-6.696, 3.7, 13.305], [-8.334, 4.37, 13.816], [-2.47, 5.34, 14.276], [-3.322, 2.774, 14.392], [-7.945, 2.442, 14.33], [-6.836, 0.203, 14.459], [-0.158, 0.577, 14.946], [-0.918, 3.467, 14.823], [-5.657, 3.354, 15.102], [-4.672, 0.846, 15.118], [-9.02, 2.273, 16.153], [-4.188, 2.421, 16.317], [-1.56, 5.036, 16.193], [-6.022, 5.012, 16.314], [-7.968, 4.108, 16.157], [-3.51, 4.343, 16.32], [-6.952, 1.631, 16.379], [-2.215, 1.655, 16.195], [-9.323, 0.679, 17.424], [-4.793, 0.821, 17.529], [-1.025, 3.456, 17.394], [-5.66, 3.4, 17.52], [-7.105, 5.287, 18.183], [-2.366, 5.428, 18.205], [-8.052, 2.708, 18.217], [-3.266, 2.654, 18.197], [-6.585, 3.693, 19.412], [-2.018, 3.778, 19.413], [-8.406, 1.06, 19.429], [-3.83, 1.05, 19.39], [-9.336, 4.528, 19.45], [-4.472, 4.441, 19.359], [-1.026, 1.94, 19.405], [-5.945, 1.755, 19.435], [-7.156, 5.275, 20.628], [-2.374, 5.407, 20.64], [-8.052, 2.735, 20.647], [-3.29, 2.637, 20.631], [-9.376, 0.781, 21.46], [-4.739, 0.73, 21.272], [-1.081, 3.39, 21.455], [-5.599, 3.47, 21.256], [-8.868, 2.366, 22.672], [-4.394, 2.349, 22.5], [-1.423, 4.983, 22.713], [-6.178, 5.055, 22.474], [-8.168, 4.32, 22.693], [-3.44, 4.265, 22.45], [-6.874, 1.645, 22.419], [-2.461, 1.542, 22.69], [-9.492, 0.788, 24.018], [-4.72, 0.707, 23.672], [-1.003, 3.334, 23.995], [-5.725, 3.49, 23.661]]}}], "notes_on_the_results": {"notes": ["the search could add or remove atoms at the chemical potentials given, as if from a reservoir, and the interface energy includes what that gained; had the two crystals been their only source, with pure elements left over, the same cells would give 2.18 J/m², or less if those elements reacted in turn", "the learned potential has no spin; in r²SCAN the moments were started parallel, and some may have turned over; no other start was tried, though another order may lie lower, and the real crystal may be antiferromagnetic or nonmagnetic"]}, "run_times": ["structure search with the learned potential PET-MAD, 3 runs (130 to 233 atoms): 543 to 1,154 s each on 16 vCPUs (Intel Xeon).", "r²SCAN relaxation in our DFT code, 3 runs (130 to 233 atoms): 919 to 3,524 s each on 16 vCPUs (AMD EPYC, Intel Xeon).", "r²SCAN single point in our DFT code (130 atoms): 3,830 s on 16 vCPUs (Intel Xeon).", "r²SCAN single point in our DFT code (233 atoms): 1,134 s on 16 vCPUs (Intel Xeon).", "r²SCAN single point in our DFT code (187 atoms): 527 s on 60 vCPUs (AMD EPYC).", "r²SCAN relaxation of the bulk contact, strained and unstrained, in our DFT code, 3 runs (16 atoms): 257 to 298 s each on 4 vCPUs (AMD EPYC)."]}